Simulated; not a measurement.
{"material": "amorphous Si₆₂B₂₇Ba₁₁ oxynitride with 19% N", "nominal_atomic_percent": {"B": 10.37, "Ba": 4.23, "N": 11.7, "O": 49.88, "Si": 23.82}, "how_its_cells_were_made": "The learned potential PET-MAD-S 1.6 cooled 6 melts of about 99 atoms (starting temperature 4000 to 4400 K) at 110 to 120 K/ps, with its pressure corrected to DFT's, to 45% of their starting temperature, and then to 300 K in a few ps. VASP, in r²SCAN+rVV10 without spin, then relaxed each glass's atoms and volume at 0 K. Springs kept the hot anions from pairing. So fast a quench leaves more disorder than a real glass has, and the composition may really crystallise or unmix.", "caution": "Some of these results are doubtful; see the notes after them.", "cell": "Number 3 of 6. One cell's values scatter about the glass's.", "atoms_in_the_cell": {"B": 10, "Ba": 5, "N": 12, "O": 50, "Si": 24}, "structure": {"method": "A learned potential's quench, last relaxed in r²SCAN+rVV10 by our DFT code.", "cubic_cell_side_angstrom": 11.367, "positions_angstrom": {"B": [[10.23, 3.58, 2.25], [4.94, 1.18, 3.72], [9.89, 9.94, 9.36], [7.84, 11.08, 9.41], [6.93, 7.29, 6.42], [4.85, 4.34, 9.67], [10.34, 4.67, 5.49], [9.13, 7.0, 5.4], [5.06, 1.49, 1.19], [8.57, 4.38, 4.9]], "Ba": [[7.11, 5.03, 0.69], [7.44, 10.39, 5.53], [6.35, 2.16, 7.44], [0.12, 1.38, 11.37], [4.05, 7.66, 11.14]], "N": [[9.53, 4.71, 2.22], [9.66, 3.43, 5.09], [0.24, 0.67, 8.06], [4.55, 3.12, 9.26], [7.01, 10.61, 8.37], [9.27, 5.61, 5.22], [11.14, 10.75, 3.27], [9.3, 11.23, 9.21], [0.3, 10.01, 6.12], [7.8, 8.12, 0.91], [4.06, 1.81, 4.78], [9.01, 1.19, 6.73]], "O": [[0.14, 5.01, 6.05], [0.53, 6.08, 2.8], [2.21, 1.78, 9.61], [6.63, 8.24, 9.83], [11.14, 6.28, 9.18], [0.93, 3.25, 7.81], [9.62, 7.36, 2.78], [3.04, 6.79, 3.15], [7.55, 3.58, 9.2], [1.33, 8.57, 2.29], [10.13, 7.85, 5.71], [8.59, 9.79, 3.09], [9.98, 2.41, 9.01], [9.85, 4.4, 10.52], [9.0, 0.86, 4.1], [5.93, 0.41, 4.09], [2.0, 5.58, 7.81], [8.65, 2.34, 11.26], [7.86, 7.61, 5.45], [0.88, 7.81, 7.36], [9.17, 8.98, 9.97], [6.45, 1.67, 1.1], [6.49, 6.01, 6.56], [2.4, 3.89, 5.71], [2.16, 11.28, 4.74], [10.31, 9.35, 1.25], [2.59, 1.43, 6.97], [4.23, 1.47, 0.08], [1.16, 10.76, 0.83], [5.18, 5.47, 10.09], [2.23, 10.28, 8.19], [8.92, 0.44, 1.52], [4.49, 1.44, 2.41], [7.35, 0.06, 10.68], [11.12, 9.59, 8.86], [4.85, 5.77, 1.54], [6.44, 8.31, 7.16], [1.24, 7.75, 4.77], [3.76, 4.23, 3.47], [4.59, 9.27, 8.63], [10.7, 6.47, 0.48], [4.32, 0.46, 9.0], [7.24, 4.17, 4.72], [5.42, 6.09, 4.13], [4.95, 4.08, 5.83], [8.61, 6.55, 10.2], [10.89, 2.51, 2.22], [4.2, 10.93, 6.51], [11.33, 1.25, 5.21], [2.14, 7.38, 9.75]], "Si": [[1.42, 4.44, 6.85], [7.83, 1.07, 0.48], [8.05, 8.05, 10.65], [3.23, 0.65, 5.7], [3.72, 3.47, 4.9], [1.5, 1.79, 8.11], [9.92, 1.04, 8.11], [3.8, 10.58, 8.08], [6.03, 5.14, 5.27], [8.92, 3.24, 9.88], [10.14, 5.99, 10.4], [9.76, 1.72, 5.32], [6.23, 9.17, 8.54], [4.25, 5.72, 3.0], [1.51, 7.29, 3.25], [8.99, 8.62, 1.93], [0.4, 9.85, 1.86], [1.24, 6.81, 8.62], [9.47, 11.18, 2.94], [10.43, 6.13, 2.07], [0.53, 11.15, 4.79], [0.3, 8.29, 5.96], [3.86, 1.75, 9.89], [0.66, 10.4, 7.78]]}}, "density": {"method": "The volume that VASP's r²SCAN+rVV10 gave after the learned potential's quench.", "known_error": "It was 4% from the measured density (root mean square) in 45 oxide glasses and dense films.", "g_per_cm3": 2.75}, "thermal_conductivity": {"method": "Calculated by the harmonic theory of Allen and Feldman, in r²SCAN+rVV10 without spin, by our plane-wave PAW DFT code. That relaxed the cell's atoms again at its volume, to 0.003 eV/Å, and found its force constants by perturbation theory, at 500 eV and Γ. They were interpolated to 4×4×4 wavevectors, with the long-ranged forces of the Born charges. A mode's diffusivity sums its couplings to the others by the heat flux, and we gave that sum's delta function a Gaussian's standard deviation of 1.5 meV, which is four spacings of the lower half of the modes. The modes have Bose–Einstein statistics, and the structure is frozen at every temperature. Anharmonicity, the long free paths of sound waves, any electrons' heat and a film's interfaces are left out.", "known_error": "It usually reads low, and it failed its check on films. For about 55 bulk oxide glasses at room temperature, it gave a median 0.8 of the measured value, and 0.65 to 1.1 for eight in ten. About a quarter of those were measured as diffusivities, which we multiplied by our own heat capacities. For 19 oxide and nitride films the median was 0.8 too, but that range was 0.5 to 1.6, and it predicted the changes between one laboratory's films no better than assuming none. In–Zn and In–Ga–Zn oxides read 0.45 to 0.75, and no oxide of Hf or Zr could be checked. Other temperatures are nearly unchecked, and the cold values can be much lower still, as Si₃N₄'s was at 100 K.", "at_300_k_w_per_m_k": 0.732, "along_x_y_and_z_at_300_k_w_per_m_k": [0.712, 0.734, 0.75], "by_temperature_w_per_m_k": {"100 K": 0.359, "150 K": 0.499, "200 K": 0.6, "250 K": 0.675, "300 K": 0.732, "400 K": 0.81, "500 K": 0.859, "600 K": 0.892}}, "dielectric_response": {"method": "Perturbation theory in r²SCAN+rVV10 by our DFT code, on a shifted 2×2×2 mesh, with the ions' part from the harmonic modes at Γ. One soft mode can dominate that part in a cell.", "known_error": "These weren't themselves checked against measurements. In 356 oxide cells both constants were a median 2% above those of a method in VASP, whose static constant erred by about 25% against measured oxides. That one was 1.6 to 1.8 times too high for five of nine films with much La or Zr, and only 0.4 to 0.6 of the four highest measured constants, those of Nb₂O₅, SrTa₂O₆, LaLuO₃ and a bismuth borate.", "electronic_dielectric_constant": 2.53, "static_dielectric_constant": 5.92, "mean_born_charges_e": {"B": 2.05, "Ba": 2.6, "N": -2.01, "O": -1.74, "Si": 3.23}}, "notes_on_the_results": {"caution": ["In this cell, as last relaxed in r²SCAN+rVV10 by our DFT code, boron has only two neighbours within 2 Å at 2 of 10 sites. The learned potential's fast quench often leaves such atoms, which a real glass needn't have. In r²SCAN+rVV10, cells with them typically have a harmonic mode at 1,800 to 2,100 cm⁻¹, which cells without them lack."]}, "run_times": ["r²SCAN+rVV10 relaxation, perturbation theory with a field and Allen–Feldman sums in our DFT code (101 atoms): 503 s on 16 vCPUs (AMD EPYC)."]}